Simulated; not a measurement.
{"formula": "CdGaON", "space_group": "Pca2_1", "property": "point defect", "of": {"defect": "F on O's site"}, "method": {"name": "HSE06 supercell at one k-point, with the atoms held where r²SCAN left them after a search in PBEsol, and corrected for its size", "program": "VASP 6.6.1, with our DFT code for the band gap and the permittivities, and pydefect 0.10.1 for the correction"}, "notes": ["Charges from +1 to −1 were calculated, in a supercell of 64 atoms whose images lie 10.5 Å apart. There, at one mean-value k-point, away from Γ, VASP relaxed eleven defect structures with PBEsol, and then, with r²SCAN, the best at each charge that the defect held. A relaxation stops, often at its first step in the second functional, once it is predicted to gain under 4 meV more in the first or 8 meV in the second, and that gain is counted. One that runs out of steps may have up to 50 meV left. The size correction (after Kumagai and Oba) uses a static permittivity of 10.1 to 12.8 by axis.", "Only the nearest neighbours are listed, so longer bonds may be left out.", "A shallow level's depth isn't the hybrid's own, since the model takes its mass and permittivity from the study in r²SCAN.", "The remaining notes are on the crystal's structure and ground state.", "The gap of an oxide of Zn, Cd, In or tetravalent Sn in r²SCAN is often half the real one."], "caution": "Some of these results are doubtful; see the notes after them.", "values": {"host_band_gap_eV": 1.65, "stable_charges": [1, 0], "transition_levels": [{"charges": "+1/0", "above_valence_band_eV": 1.63, "below_conduction_band_eV": 0.02, "kind": "shallow donor"}]}, "structure": {"cell": {"a": 5.803, "b": 6.92, "c": 5.347}, "sites": [["Cd", "4a", 0.0711, 0.1448, 0], ["Ga", "4a", 0.0909, 0.6051, 0.0097], ["O", "4a", 0.0479, 0.1516, 0.4268], ["N", "4a", 0.1042, 0.5937, 0.3694]], "relaxed_in": "r²SCAN", "starting_structure": "a calculated one from the Open Quantum Materials Database"}, "ground_state": {"method": "r²SCAN", "program": "our DFT code", "energy_above_hull_meV_per_atom": 51, "magnetic_order": "none"}, "notes_on_the_results": {"notes": ["VASP then ran HSE06 on two of the defect's structures and on the perfect cell, with the atoms held. Those are the states that were stable in r²SCAN or might become so, and the hybrid hasn't tested any other charge. The valence-band top is the perfect cell's highest level, moved by r²SCAN's step from its k-point to the true top, and the gap of 1.7 eV is HSE06's by our DFT code.", "As the Fermi level rises through the gap, the defect's charge goes from +1 to 0. (+1/0) is shallow: no deeper state of its electron was found, and a hydrogen-like model with a calculated band mass of 0.16 free-electron masses binds it by roughly 0.017 eV. No negative state was found to be stable in the gap.", "Counting from the valence-band top, the study from r²SCAN's energies, in the same gap, has (+1/0) shallow, about 0.017 eV from the conduction-band bottom by a hydrogen-like model.", "At a charge of +1, it has 1 Ga at 2.04 Å and 3 Cd at 2.37 to 2.47 Å, where O had 1 Ga at 1.92 Å and 3 Cd at 2.20 to 2.29 Å.", "In HSE06 some of the charge is in a band at a charge of 0, so that state is left out.", "At a charge of −1 the extra electrons spread widely from each of the search's usual starting structures that settled in PBEsol, whose conduction band lies too low. So four distorted starting structures were relaxed again at a k-point where that band lies 0.99 eV higher. The lowest structure that kept those electrons localised was relaxed in r²SCAN at the usual k-point, and kept them there too.", "These further numbers aren't settled. A state at a charge of 0 isn't counted, since some of the charge is in a band. If it is counted, then by HSE06's own states, at +1 and 0, (+1/0) lies 0.63 eV inside the conduction band. The energy of so spread an electron depends on the cell. At its one k-point, the perfect crystal's lowest empty level lies 1.02 eV above the conduction-band bottom, and the electron gains up to 0.15 eV by exchange with itself."], "on_the_method": {"known_error": "Twenty donors' levels were 0.13 eV from measured ones on average, but the eight deeper than 0.1 eV were 0.3 off and the worst 1.2."}}, "run_times": {"this_property": ["Our DFT code, r²SCAN single point (16 atoms, 48 k-points): 13 s on 4 vCPUs (Intel Xeon 6975P-C).", "Our DFT code, HSE06 single point (16 atoms, 90 k-points): 99 s on 16 vCPUs (AMD EPYC).", "Our DFT code, r²SCAN single point with band energies (16 atoms, 108 k-points, bands at 4 k-points): 3 s on one H100 GPU.", "Our DFT code, r²SCAN DFPT Γ-point phonons, permittivity and Born charges with their ground state (16 atoms, 120 k-points, 1,188-point k-mesh for the density and further k-points of its own for the field's response): 8.2 min on 16 vCPUs (AMD EPYC).", "pydefect, finite-size charge corrections, 12 runs: 2 to 3 s each on 4 vCPUs, summing to 33 s.", "Its runs, timed or not, include those on the perfect crystal, and the semilocal search for the defect's structures."]}}